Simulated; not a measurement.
{"property": "hyperfine couplings of a paramagnetic defect, as ESR and ENDOR would see them", "host": "α-Al₂O₃", "formula": "Al2O3", "defect": "Ca on a site of Al next to Mg on a site of Al", "symbol": "Ca_Al–Mg_Al", "charge": -1, "spin_S": "1/2", "method": "Every coupling is calculated by DFT, and not measured, in the plane-wave PAW program VASP 6.6.1 (a patched build), with the tensors as in Szász, Hornos, Marsman and Gali (Phys. Rev. B 88, 075202). Each is under its method's name: the screened hybrid HSE06; DD-PBE0, an unscreened hybrid with a share of 1/ε∞ = 0.322 of exact exchange (with ε∞ from r²SCAN in our DFT code); the meta-GGA r²SCAN; or the GGA PBEsol. With less exact exchange a trapped carrier tends to spread further. The cell has 190 sites, on r²SCAN's lattice from our DFT code, with the Γ point alone, a cutoff of 405 eV and the PAW files Al_GW, Ca_sv_GW, Mg_pv and O. The starting structure and the spin came from an earlier search over sites, shapes and spins, in r²SCAN and HSE06 in our DFT code. HSE06 relaxed it at that spin, aiming at forces under 0.05 eV/Å. Each method was then made self-consistent at that one structure and spin, from HSE06's orbitals. The contact term includes VASP's perturbative term for the core's polarisation at O, which VASP finds with a GGA's potential in every method. It leaves out the frozen core's polarisation at Al, Ca and Mg. The calculation is scalar-relativistic, with no spin–orbit coupling, and so has no g shift and no orbital term. It has no vibrations either. Nuclear spins, moments and abundances are from EasySpin's table, after Stone (IAEA INDC(NDS)-0658 and 0650).", "lab_check": "For nuclei other than transition-metal guests' own, the method passed its check against 73 measured couplings of 45 centres: HSE06's median error in a coupling's size was 7%, with 65 within 30%. DD-PBE0's was 7%, r²SCAN's 10% and PBEsol's 19%. HSE06's median error in 16 measured quadrupole couplings' sizes was 8%, and 58 of 71 centres had the point group of their source's model. Signs weren't checked, and many of the measured values were read from abstracts or from others' tables. Another 8 measured centres have no finished calculation.", "known_error": "In tests in HSE06 on a few centres, the largest coupling of the atom with the most spin changed by up to 7% in a cell twice as large (5 centres, in SiC, AlN, Si₃N₄ and HfO₂), by up to 3% with a higher cutoff and finer grids (9 centres), and by under 1% when relaxed further (10). In the first two of those tests, weaker couplings changed by up to 11% and 6%. All of those were at the Γ point. For five more centres in smaller cells of InGaZnO₄, In₂O₃ and ZnO, three of them at a mean-value point, the higher cutoff and finer grids changed none by over 4%. In narrower gaps the spin reaches further, and the errors are larger: for Se⁺ in Si, in PBEsol, 512 sites on a mesh changed the nearest Si's coupling by about 20%, and a weaker one by over a factor of two. Each PAW file was tested on a few small radicals or free ions, against all-electron X2C in PySCF in the same functional, with the coupling's operator by our own code. Each isotope below has VASP's error in a for the worst test with s-like spin, and for the worst with pure p or d spin, whose a comes from polarisation alone, where there was such a test. Those errors are percentages of the all-electron HSE06 value, and a positive one lies on the side away from zero. With p or d spin, much of r²SCAN's and PBEsol's difference from HSE06 in a is this error in the core's treatment, so b and the atoms' spins compare the functionals more fairly. The field gradients weren't tested in that way. Quadrupole couplings of B, Zn, Ga, Ge and In may be somewhat off. Searching 61 defects again, with three times the random moves, found a lower state at 7 of their 183 stable charges (4%).", "definitions": "Couplings are for H = S·A·I, with the state's whole spin S, and include the sign of the isotope's magnetic moment. The isotropic part a is the contact term. The axial part b is half of the dipolar principal value of largest size, so an axial tensor has a + 2b along its axis and a − b across it. At g = 2, 28.0 MHz splits a line by 1 mT. Vzz is the electric field gradient's principal value of largest size, and η is |Vxx − Vyy|/|Vzz|. In the methods other than HSE06, b and Vzz are from the principal values whose axes lie nearest to HSE06's. An atom's spin is the net spin, in electrons, of all the space that is nearer to it than to any other atom, so a vacancy's is shared among its neighbours. The parts by angular momentum are those within its PAW sphere, which misses much of a diffuse orbital and can take in some of a neighbour's. Places are in Å from the defect's middle. They and the axes are in the Cartesian frame of the primitive cell below. A small v is a vacancy.", "notes": ["The quadrupole coupling of Al may be somewhat too small, through its PAW file."], "structure_in_HSE06": {"in_words": "One Ca lies 0.32 Å from a 6-fold site of Al, with 6 O at 2.08 to 2.33 Å. One Mg lies on a 6-fold site of Al, with 6 O at 1.91 to 2.21 Å. Those two atoms are 3.36 Å apart.", "atoms_as_element_x_y_z_spin": ["Ca -0.03 -1.34 -1.01 0.02", "Mg 0.03 1.34 1.01 0.00", "O 0.78 2.94 1.73 0.00", "O 1.00 -0.19 1.68 0.00", "O -1.79 1.21 1.77 0.00", "O -0.96 0.49 -0.49 0.50", "O 1.95 -1.57 -0.43 0.00", "O -1.08 -3.04 -0.44 0.00", "O 1.49 1.29 -0.55 0.00", "O -0.77 2.64 -0.59 0.43", "O 0.73 -0.06 -2.75 0.00", "O -1.54 -1.45 -2.72 0.00", "O 0.79 -2.72 -2.71 0.01"]}, "spin_on_all_atoms_by_element": {"HSE06": {"Al": -0.01, "Ca": 0.02, "Mg": 0.0, "O": 1.0}, "DD-PBE0": {"Al": -0.01, "Ca": 0.02, "Mg": -0.01, "O": 1.0}, "r²SCAN": {"Al": -0.01, "Ca": 0.02, "Mg": 0.0, "O": 0.99}, "PBEsol": {"Al": 0.0, "Ca": 0.02, "Mg": 0.0, "O": 0.99}}, "isotopes": {"⁴³Ca": {"I": "7/2", "γ/2π_MHz/T": -2.869, "Q_barn": -0.0408, "natural_abundance_percent": 0.135, "tests_on_radicals": {"with s-like spin": {"all_electron_a_in_HSE06_MHz": -299, "VASP's_error_percent": {"HSE06": 2, "r²SCAN": 3, "PBEsol": 3}}, "VASP's_error_in_b_in_HSE06_percent": -3}}, "²⁵Mg": {"I": "5/2", "γ/2π_MHz/T": -2.608, "Q_barn": 0.199, "natural_abundance_percent": 10.0, "tests_on_radicals": {"with s-like spin": {"all_electron_a_in_HSE06_MHz": -177, "VASP's_error_percent": {"HSE06": 0, "r²SCAN": -6, "PBEsol": 0}}, "VASP's_error_in_b_in_HSE06_percent": 1}}, "¹⁷O": {"I": "5/2", "γ/2π_MHz/T": -5.774, "Q_barn": -0.0256, "natural_abundance_percent": 0.038, "tests_on_radicals": {"with s-like spin": {"all_electron_a_in_HSE06_MHz": -275, "VASP's_error_percent": {"HSE06": 3, "r²SCAN": 15, "PBEsol": 6}}, "with pure p spin": {"all_electron_a_in_HSE06_MHz": -58.8, "VASP's_error_percent": {"HSE06": 5, "r²SCAN": 69, "PBEsol": 19}}, "VASP's_error_in_b_in_HSE06_percent": 2}}, "²⁷Al": {"I": "5/2", "γ/2π_MHz/T": 11.103, "Q_barn": 0.1466, "natural_abundance_percent": 100.0, "tests_on_radicals": {"with s-like spin": {"all_electron_a_in_HSE06_MHz": 640, "VASP's_error_percent": {"HSE06": -1, "r²SCAN": -5, "PBEsol": 0}}, "with pure p spin": {"all_electron_a_in_HSE06_MHz": -118, "VASP's_error_percent": {"HSE06": 4, "r²SCAN": 11, "PBEsol": -4}}, "VASP's_error_in_b_in_HSE06_percent": 0}}}, "about_the_shells": "No symmetry was imposed on the runs. The approximate point group has those of the crystal's operations that keep the nearby atoms within 0.07 Å (0.2 Å in a flexible network, if its bonds match), and the main spins and their couplings within 15%, in HSE06 or on a mesh if one was run. Spins and tensors are averaged over it, since the supercell and its k-point often have less symmetry than the defect. Where they split like nuclei by more than that, the group found is too low. A shell is the nuclei of one element that lie about as far from the defect's middle and whose principal values match within about 5% of the largest, by symmetry or by chance. Its values are their mean, and its place, neighbours and axis are those of one of them. Only the defect's own atoms, those with the most spin and the most strongly coupled are given, and none that lies nearly as close to the defect's image in the next cell. The values are for one frozen structure, whose spin can be gathered on fewer atoms than ESR finds. A real centre that hops or tunnels between like distortions shows their average, and one on another of the host's sites may differ.", "approximate_point_group": "C1", "shells": [{"nucleus": "⁴³Ca", "count": 1, "role": "the defect's own", "place_Å": "-0.03 -1.34 -1.01", "from_the_nearest_atom_with_the_most_spin_Å": 2.12, "neighbours": "6 O at 2.08 to 2.33 Å", "spin_on_each_atom": {"HSE06": 0.018, "DD-PBE0": 0.018, "r²SCAN": 0.018, "PBEsol": 0.019}, "spin_in_its_sphere_in_HSE06": {"s": 0.004, "p": 0.007, "d": 0.01}, "isotropic_a_MHz": {"HSE06": -14.3, "DD-PBE0": -15.4, "r²SCAN": -12.4, "PBEsol": -7.78}, "axial_b_MHz": {"HSE06": -4.27, "DD-PBE0": -4.23, "r²SCAN": -4.53, "PBEsol": -4.79}, "principal_values_in_HSE06_MHz": [-22.9, -10.1, -10.0], "axis_of_b_in_HSE06": "-0.53 0.79 0.31", "quadrupole_coupling_eQVzz/h_MHz": {"HSE06": -4.93, "DD-PBE0": -4.96, "r²SCAN": -4.94, "PBEsol": -4.85}, "η_in_HSE06": 0.42}, {"nucleus": "²⁵Mg", "count": 1, "role": "the defect's own", "place_Å": "0.03 1.34 1.01", "from_the_nearest_atom_with_the_most_spin_Å": 1.99, "neighbours": "6 O at 1.91 to 2.21 Å", "spin_on_each_atom": {"HSE06": -0.004, "DD-PBE0": -0.005, "r²SCAN": -0.003, "PBEsol": -0.001}, "spin_in_its_sphere_in_HSE06": {"s": -0.002, "p": -0.002}, "isotropic_a_MHz": {"HSE06": 3.58, "DD-PBE0": 3.94, "r²SCAN": 2.65, "PBEsol": 2.19}, "axial_b_MHz": {"HSE06": 0.15, "DD-PBE0": 0.14, "r²SCAN": 0.14, "PBEsol": 0.17}, "principal_values_in_HSE06_MHz": [3.88, 3.55, 3.3], "quadrupole_coupling_eQVzz/h_MHz": {"HSE06": 7.25, "DD-PBE0": 7.17, "r²SCAN": 7.37, "PBEsol": 6.91}, "η_in_HSE06": 0.88}, {"nucleus": "¹⁷O", "count": 1, "role": "the one with the most spin in HSE06", "place_Å": "-0.96 0.49 -0.49", "neighbours": "2 Al at 1.85 to 1.92 Å, 1 Mg at 1.99 Å and 1 Ca at 2.12 Å", "spin_on_each_atom": {"HSE06": 0.497, "DD-PBE0": 0.513, "r²SCAN": 0.468, "PBEsol": 0.42}, "spin_in_its_sphere_in_HSE06": {"s": 0.012, "p": 0.425}, "isotropic_a_MHz": {"HSE06": -71.1, "DD-PBE0": -77.4, "r²SCAN": -89.8, "PBEsol": -47.2}, "core's_part_of_a_in_HSE06_MHz": 68.2, "axial_b_MHz": {"HSE06": -81.8, "DD-PBE0": -84.5, "r²SCAN": -77.2, "PBEsol": -67.2}, "principal_values_in_HSE06_MHz": [-235, 10.8, 10.5], "axis_of_b_in_HSE06": "-0.14 0.99 0.08", "quadrupole_coupling_eQVzz/h_MHz": {"HSE06": -8.42, "DD-PBE0": -8.82, "r²SCAN": -7.63, "PBEsol": -6.41}, "η_in_HSE06": 0.57}, {"nucleus": "¹⁷O", "count": 1, "place_Å": "-0.77 2.64 -0.59", "from_the_nearest_atom_with_the_most_spin_Å": 2.16, "neighbours": "3 Al at 1.85 to 1.97 Å and 1 Mg at 2.21 Å", "spin_on_each_atom": {"HSE06": 0.432, "DD-PBE0": 0.435, "r²SCAN": 0.408, "PBEsol": 0.381}, "spin_in_its_sphere_in_HSE06": {"s": 0.011, "p": 0.37}, "isotropic_a_MHz": {"HSE06": -64.4, "DD-PBE0": -70.9, "r²SCAN": -80.0, "PBEsol": -41.1}, "core's_part_of_a_in_HSE06_MHz": 60.0, "axial_b_MHz": {"HSE06": -71.6, "DD-PBE0": -72.4, "r²SCAN": -67.7, "PBEsol": -61.1}, "principal_values_in_HSE06_MHz": [-208, 7.42, 6.98], "axis_of_b_in_HSE06": "0.09 0.93 -0.35", "quadrupole_coupling_eQVzz/h_MHz": {"HSE06": -6.88, "DD-PBE0": -7.01, "r²SCAN": -6.24, "PBEsol": -5.45}, "η_in_HSE06": 0.37}, {"nucleus": "²⁷Al", "count": 1, "place_Å": "0.02 1.38 -1.87", "from_the_nearest_atom_with_the_most_spin_Å": 1.92, "neighbours": "6 O at 1.82 to 1.98 Å", "spin_on_each_atom": {"HSE06": -0.008, "DD-PBE0": -0.009, "r²SCAN": -0.007, "PBEsol": -0.005}, "spin_in_its_sphere_in_HSE06": {"s": -0.002, "p": -0.004, "d": -0.002}, "isotropic_a_MHz": {"HSE06": -16.9, "DD-PBE0": -18.3, "r²SCAN": -14.7, "PBEsol": -13.5}, "axial_b_MHz": {"HSE06": 0.6, "DD-PBE0": 0.56, "r²SCAN": 0.61, "PBEsol": 0.68}, "principal_values_in_HSE06_MHz": [-18.0, -17.0, -15.7], "quadrupole_coupling_eQVzz/h_MHz": {"HSE06": 3.84, "DD-PBE0": 3.86, "r²SCAN": 3.75, "PBEsol": 3.88}, "η_in_HSE06": 0.23}, {"nucleus": "²⁷Al", "count": 1, "place_Å": "-2.49 0.02 0.43", "from_the_nearest_atom_with_the_most_spin_Å": 1.85, "neighbours": "6 O at 1.85 to 1.98 Å", "spin_on_each_atom": {"HSE06": -0.002, "DD-PBE0": -0.002, "r²SCAN": -0.003, "PBEsol": -0.001}, "spin_in_its_sphere_in_HSE06": {"s": -0.001, "p": -0.003}, "isotropic_a_MHz": {"HSE06": -12.2, "DD-PBE0": -12.7, "r²SCAN": -12.7, "PBEsol": -10.4}, "axial_b_MHz": {"HSE06": 1.0, "DD-PBE0": 0.99, "r²SCAN": 0.89, "PBEsol": 0.88}, "principal_values_in_HSE06_MHz": [-13.4, -13.1, -10.2], "axis_of_b_in_HSE06": "0.81 0.36 -0.47", "quadrupole_coupling_eQVzz/h_MHz": {"HSE06": -1.86, "DD-PBE0": -1.84, "r²SCAN": -1.88, "PBEsol": -2.07}, "η_in_HSE06": 0.71}, {"nucleus": "²⁷Al", "count": 1, "place_Å": "-2.44 2.69 -1.37", "from_the_nearest_atom_with_the_most_spin_Å": 2.8, "neighbours": "6 O at 1.85 to 1.98 Å", "spin_on_each_atom": {"HSE06": -0.004, "DD-PBE0": -0.005, "r²SCAN": -0.004, "PBEsol": -0.003}, "spin_in_its_sphere_in_HSE06": {"s": -0.001, "p": -0.002, "d": -0.001}, "isotropic_a_MHz": {"HSE06": -11.5, "DD-PBE0": -11.8, "r²SCAN": -11.5, "PBEsol": -10.4}, "axial_b_MHz": {"HSE06": 0.72, "DD-PBE0": 0.71, "r²SCAN": 0.66, "PBEsol": 0.64}, "principal_values_in_HSE06_MHz": [-12.6, -11.8, -10.1], "axis_of_b_in_HSE06": "0.83 -0.41 0.39", "quadrupole_coupling_eQVzz/h_MHz": {"HSE06": -2.08, "DD-PBE0": -2.08, "r²SCAN": -2.14, "PBEsol": -2.33}, "η_in_HSE06": 0.85}, {"nucleus": "¹⁷O", "count": 1, "place_Å": "-0.92 5.43 -0.48", "from_the_nearest_atom_with_the_most_spin_Å": 4.93, "neighbours": "4 Al at 1.86 to 1.98 Å", "spin_on_each_atom": {"HSE06": 0.017, "DD-PBE0": 0.015, "r²SCAN": 0.022, "PBEsol": 0.026}, "spin_in_its_sphere_in_HSE06": {"s": 0.001, "p": 0.015}, "isotropic_a_MHz": {"HSE06": -3.27, "DD-PBE0": -3.44, "r²SCAN": -4.42, "PBEsol": -2.34}, "core's_part_of_a_in_HSE06_MHz": 2.55, "axial_b_MHz": {"HSE06": -3.28, "DD-PBE0": -2.96, "r²SCAN": -4.06, "PBEsol": -4.41}, "principal_values_in_HSE06_MHz": [-9.83, 0.03, -0.01], "axis_of_b_in_HSE06": "-0.18 0.96 0.20", "quadrupole_coupling_eQVzz/h_MHz": {"HSE06": 2.31, "DD-PBE0": 2.35, "r²SCAN": 2.14, "PBEsol": 2.04}, "η_in_HSE06": 0.57}], "agreement_between_methods": {"about": "Each is against HSE06. The overlap is 1 − Σ|s − s′|/Σ(|s| + |s′|) over all atoms, and is 1 where their spins are the same. The counts and the mean are over the shells above that have a principal value of 5 MHz or more in HSE06, and the mean is of the changes' sizes, in the principal value whose axis lies nearest to that of HSE06's largest.", "DD-PBE0": {"overlap_of_the_atoms'_spins": 0.98, "shells_with_the_same_sign_of_a": "7 of 7", "same_strongest_shell": true, "mean_change_in_the_largest_principal_value_percent": 4}, "r²SCAN": {"overlap_of_the_atoms'_spins": 0.95, "shells_with_the_same_sign_of_a": "7 of 7", "same_strongest_shell": true, "mean_change_in_the_largest_principal_value_percent": 8}, "PBEsol": {"overlap_of_the_atoms'_spins": 0.88, "shells_with_the_same_sign_of_a": "7 of 7", "same_strongest_shell": true, "mean_change_in_the_largest_principal_value_percent": 18}}, "host_crystal": {"space_group": "R-3c", "primitive_cell_Å": ["-4.7596 0.0000 0.0000", "2.3798 -4.1219 0.0000", "-2.3798 1.3740 4.3321"], "supercell_matrix": [[-2, -3, -1], [0, 2, -1], [3, 0, -1]], "nearest_image_Å": 12.7}, "run_times": ["a rough start in PBEsol or PBEsol+U, an HSE06 relaxation, and the couplings in HSE06 and then in the three other methods, in VASP (190 atoms): 3,277 s on 16 vCPUs (Intel Xeon)."]}